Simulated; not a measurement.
{"fragment": "HfNBr", "formula": "HfNBr", "face": "HfN(100)", "about": "Part of a network of reactions for the thermal atomic layer deposition of HfN on itself. The slab was cut from the crystal at rev-vdW-DF2's lattice (a = 4.529 Å), and is 6.9 Å thick, with its lowest 50% of atoms held and Hf and N outermost. In rev-vdW-DF2 it had the lowest surface energy of 6 endings with the film's own formula, of 6 low-index faces that aren't polar, each in its smallest cell. In rev-vdW-DF2's tests of this slab with Cl, CO and an adatom, a finer k-mesh than the energies' moved an energy of adsorption by up to 0.02 eV (1.1%), a wider cell (where the site was the same) by 0.01 eV (0.6%), and more held layers by 0.07 eV (3.0%), where the percentages are of those energies' mean size. Its low work function can bring the program's warning of density in the vacuum, but 7.5 Å more vacuum moved the energies of NH₃, NH₂ and Br by at most 0.001 eV (0.1% of their binding). Vibrations are taken on a rigid slab, so by the reduced mass the stretch of a bond to one of its N, other than H's, can be a quarter or more too low.", "method": "Plane-wave PAW DFT. rev-vdW-DF2 made the structures and vibrations, from starts that learned potentials proposed, and r²SCAN+rVV10, optB88-vdW and RPBE are single points on those structures. optB88-vdW is close kin to rev-vdW-DF2, so their agreement shows little, and RPBE has no dispersion, so it binds large fragments too weakly. A star marks what is adsorbed. Each fragment is alone in its cell on a clean face, where a film that grows is crowded and rough. Energies are electronic, with no zero-point energy unless they say so. The slab is Hf40N40, with its lowest 40 atoms held, in a cell of 1.03 nm² by 25 Å, with a dipole correction. Its k-mesh is 2×2 shifted for structures and 3×3 for energies, which are extrapolated from a Gaussian smearing of 0.2 eV. Each energy had a search for lower electronic states. rev-vdW-DF2's also tested for a magnet, and the other methods have spin only where it found one. Free molecules and solids were relaxed in rev-vdW-DF2 too, in cells and meshes of their own, and each method has one cutoff for them and the slab. Atoms count as bonded within 1.22 times the sum of their covalent radii plus 0.1 Å, and hollows of different stacking aren't told apart. Wavenumbers are with the slab held still, so by the reduced mass the stretch of a bond to one of its atoms is too low, by up to about half where that atom is much the lighter.", "search": "The learned potential PET-MAD relaxed 112 starts, which were made by docking it at random sites. It then tried 64 changes to the lowest. Another learned potential relaxed 144 more starts. DFT relaxed 2 of the proposed structures.", "known_errors": ["Against 9 binding energies of H, O and small molecules on Ru, Rh and Ir, derived from measurements, the mean absolute error was 0.33 eV (29% of the mean size) in rev-vdW-DF2, 0.49 (43%) in r²SCAN+rVV10, 0.33 (29%) in optB88-vdW and 0.29 (25%) in RPBE. In rev-vdW-DF2, all of them were too strong. RPBE's error is mostly that of NH₃ and two alkanes, which it binds too weakly or not at all. In rev-vdW-DF2, 7 differences between them of over 0.2 eV (0.61 on average) were 25% off, and 100% had the right sign. So rev-vdW-DF2 missed our pass mark (0.2 eV and 25%, with differences under 50% off and 85% right in sign). Trends between faces are barely tested. No measured case had a halogen, a precursor or a large ligand, or was on Mo or a compound.", "In all 26 whole reactions that were checked against tabulated enthalpies (of metal halides, carbonyls and RuO₄), all four methods put the way from the gaseous precursor to the film too far uphill, by a mean 1.6 to 1.9 eV a molecule (47% to 57% of the mean size). Their spread doesn't show this error, and how it's shared among the steps is unknown.", "A random 75 early fragments were searched again, about three times as hard and from another seed. In rev-vdW-DF2 that found a state over 0.1 eV lower (3% of a mean formation energy) in 6 of them, by at most 0.8 eV. The larger ones among them had had about 50 to 65 starts on PET-MAD, where later ones have 112."], "formation_energy_eV": {"reaction": "Hf(solid) + HBr(g) + NH3(g) → HfNBr* + 2 H2(g)", "rev-vdW-DF2": -2.52, "r²SCAN+rVV10": -2.96, "optB88-vdW": -2.9, "RPBE": -1.81, "range": "1.15 eV, 45% of their mean size (0.44 eV without RPBE)", "signs": "agree"}, "in_rev-vdW-DF2": {"bonded": "Hf to 4 Hf and 1 N; Br to 1 Hf; N to 1 Hf", "bonds_to_the_slab_Å": {"Hf1–N(s)": [2.09], "Hf1–Hf(s)": [2.98, 3.17, 3.17, 3.21], "Br2–Hf(s)": [2.84], "N3–Hf(s)": [1.96]}, "own_bonds_Å": {"Hf1–Br2": 2.74, "Hf1–N3": 1.91}, "bader_charge_e": -0.87, "bader_charges_e": {"Hf1": 1.29, "Br2": -0.72, "N3": -1.45}, "work_function_eV": {"clean": 2.87, "with_it": 3.89}, "d_band_centre_of_the_bonded_atoms_when_clean_eV": 1.44, "largest_move_of_a_slab_atom_Å": 0.38, "wavenumbers_cm-1": "41 65 83 104 142 167 184 634 724", "poses_and_their_eV_above_it_on_the_structures_mesh": [["Hf to 4 Hf and 1 N; Br to 1 Hf; N to 1 Hf", 0.0], ["Hf to 4 Hf and 1 N; N to 2 Hf", 0.82]], "structure_Å": "Hf1 0.00 0.00 2.08; Br2 1.19 2.37 2.77; N3 -0.86 -1.71 2.14; Hf(s) 2.11 -1.02 -0.05; Hf(s) -1.05 -2.08 0.23; Hf(s) 1.07 2.13 -0.06; Hf(s) -2.09 1.08 -0.05; N(s) 0.02 0.03 -0.01"}, "run_times": ["a search for a fragment's poses with the learned potential PET-MAD (83 atoms): 297 s on 16 vCPUs (AMD EPYC).", "relaxations with a learned potential, and not DFT (83 atoms): 23 s on one shared H100.", "rev-vdW-DF2 relaxation of a slab, 3 runs (80 to 83 atoms): 41 to 285 s each on 16 vCPUs (AMD EPYC).", "rev-vdW-DF2 single point on a slab, with a search for lower electronic states, 3 runs (80 to 83 atoms): 50 to 1,298 s each on 16 vCPUs (AMD EPYC, Intel Xeon).", "r²SCAN+rVV10 single point on a slab, with a search for lower electronic states, 2 runs (80 to 83 atoms): 185 to 218 s each on 16 vCPUs (AMD EPYC, Intel Xeon).", "optB88-vdW single point on a slab, with a search for lower electronic states, 2 runs (80 to 83 atoms): 68 to 81 s each on 16 vCPUs (AMD EPYC).", "RPBE single point on a slab, with a search for lower electronic states, 2 runs (80 to 83 atoms): 60 to 98 s each on 16 vCPUs (AMD EPYC, Intel Xeon).", "rev-vdW-DF2 force constants of an adsorbate by finite differences in the DFT code (83 atoms): 923 s on 16 vCPUs (Intel Xeon)."]}